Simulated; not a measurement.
{"material": "amorphous SiO₂/largely crystalline HfO₂ with an oxide layer of 75% V and 25% Be", "family": "dipole layers between amorphous silica and largely crystalline hafnia", "design": {"dopant": "Be", "codopant": "V", "share": 75}, "added_cations_1e14_per_cm2": {"Be": 1.81, "V": 5.44}, "method": "Learned potentials made this structure. NEP89 quenched the two films, and PET-MAD relaxed them, and then, with every mass set to 25 u, melted the middle of the stack at 5000 K, held it at 3200 K for 4.5 ps, cooled it to 1400 K in 9 ps and then to 100 K, and relaxed it. r²SCAN at 500 eV (PAW, Γ point, dipole correction) then relaxed it for up to 12 steps, towards 0.12 eV/Å. Atoms tagged 0 stayed where the potentials put them, and those tagged 2 moved as one body. The undoped stacks' and crystalline oxides' values were calculated beforehand in the DFT code, with the same PAW files. A threshold shift is the vacuum step of a blank, which is the same stack with a layer of HfO₂, less this stack's.", "check_against_measurements": "This method missed its check: for six elements, differences between mean shifts were 0.32 V off, where 0.25 was allowed and predicting no change gives 0.44. That supports a large change's direction, and not its size. The other quantities are unchecked. No measured shift was compared for Be. No measured shift was compared for V.", "limits": "There is no silicon channel, gate metal or fixed charge, and the layer was put at the interface by hand. The potentials have no explicit long-range electrostatics. PET-MAD's energies favour large dipoles more than r²SCAN's do, so it probably exaggerates differences between layers. The slab's free faces can set its gap. The melt's height is fixed by an assumed volume for each oxide, which the added thickness mostly repeats.", "note": "This is one small glass. Its step scatters from glass to glass by 0.6 to 1.2 V, depending on the layer, so only the mean of many is a prediction. A state's shares are as the DFT code divides it among the atoms, and another division would give other shares.", "zero_of_the_shifts": "The blank only adds HfO₂ to HfO₂, which should shift nothing, yet its vacuum step lies 0.26 ± 0.05 V from that of the stack with no layer, for an unknown cause. So the zero of these shifts is unsure by about that much, and those from the blank were mostly more negative than the measured ones.", "threshold_shift_of_all_cells_V": {"mean": 0.0, "standard_error": 0.072, "cells": 127, "mean_from_the_stack_with_no_layer": 0.265}, "r2SCAN": {"vacuum_step_hafnia_less_silica_eV": -0.671, "slab_gap_eV": 1.978, "highest_filled_state_shares": {"Si": 0.0, "O": 0.95, "Hf": 0.04, "V": 0.01, "Be": 0.0}, "lowest_empty_state_shares": {"Si": 0.02, "O": 0.27, "Hf": 0.0, "V": 0.7, "Be": 0.0}, "threshold_shift_V": -0.577, "largest_force_left_eV_per_angstrom": 0.104, "dopants": {"Be": {"effective_coordination_number": 3.3, "oxygen_bond_angstrom": 1.6, "share_of_its_oxygens_on_Si": 0.43, "share_of_its_oxygens_on_Hf": 0.43}, "V": {"effective_coordination_number": 3.73, "oxygen_bond_angstrom": 1.711, "share_of_its_oxygens_on_Si": 0.17, "share_of_its_oxygens_on_Hf": 0.7}}, "Si_O_Si_bridges": 43, "oxygens_on_one_Si": 10, "O_O_bonds": 0}, "structure_from_the_learned_potentials": {"cell_angstrom": [10.5, 10.5, 30.0], "elements": "Si O O O O O O Si O Si O O Si O Si Si O O O O O O O Si O Si Si Si O Si O O Si O Si O O O Si Si O O O O O O Si Si O O O O O O Si Si O O O O O Si Si O O O O Si O Si O Si Hf O O Hf O O Hf Hf Hf O O Hf O O Hf O O O O O O Hf Hf O O Hf O O O O O O O O Hf O O Hf O O Hf Hf O O Hf O O O O O O Hf O Hf O O O Hf O O O Hf Hf Hf Hf O O O O O Hf Hf O V O O O V O V Be O O O V O O V Be O O V O O O O O", "tags": "1110101010101110100110010101011000111110100101100001110011010011010000012111122211122211212122121112111211122212212212112221211112122121212122221111111111111111111111111", "positions_angstrom": [[7.056, 4.248, 12.082], [3.455, 9.996, 10.212], [4.138, 8.675, 14.795], [4.388, 4.452, 6.356], [2.776, 8.608, 12.27], [7.135, 4.186, 6.289], [0.52, 3.267, 12.222], [8.097, 5.47, 6.665], [5.871, 3.188, 11.992], [2.338, 1.19, 6.101], [6.338, 1.384, 10.077], [5.652, 2.505, 7.734], [5.671, 7.679, 9.923], [6.826, 6.577, 10.091], [9.88, 9.029, 13.528], [0.326, 8.301, 8.726], [8.318, 7.204, 11.944], [5.387, 7.601, 8.334], [7.51, 8.94, 7.268], [7.221, 1.085, 12.513], [4.052, 6.568, 13.315], [2.685, 3.723, 8.069], [7.8, 0.941, 7.858], [0.57, 1.912, 11.23], [9.202, 10.196, 5.712], [6.017, 1.612, 11.663], [0.176, 9.542, 6.044], [3.219, 7.92, 13.671], [9.549, 5.746, 5.964], [3.337, 0.887, 11.013], [10.278, 5.787, 11.232], [5.148, 8.707, 6.072], [6.307, 1.23, 8.506], [0.181, 9.492, 7.658], [2.956, 8.536, 10.664], [6.362, 5.504, 12.766], [9.627, 8.075, 9.811], [4.161, 7.458, 10.459], [7.308, 5.24, 9.358], [5.132, 10.328, 6.329], [8.439, 3.968, 12.933], [1.743, 5.409, 6.129], [5.978, 4.854, 8.57], [1.844, 7.791, 14.524], [0.517, 6.892, 7.936], [3.472, 2.008, 9.838], [5.618, 6.538, 13.734], [0.481, 6.482, 6.362], [0.49, 7.967, 5.576], [2.345, 2.781, 5.643], [3.814, 0.568, 5.783], [6.422, 8.851, 10.858], [1.636, 8.306, 9.741], [9.718, 1.11, 11.365], [2.765, 4.144, 6.498], [6.256, 7.944, 7.004], [7.728, 4.307, 10.591], [6.29, 7.992, 13.365], [8.501, 5.274, 8.24], [4.565, 0.995, 12.036], [6.557, 0.323, 5.666], [7.849, 10.387, 6.597], [7.276, 8.425, 12.196], [0.119, 8.236, 12.322], [1.267, 0.123, 5.471], [0.914, 2.45, 9.724], [5.297, 0.058, 7.954], [2.272, 2.344, 8.814], [1.971, 1.234, 7.684], [5.749, 4.013, 7.18], [7.004, 6.656, 6.385], [9.771, 7.344, 11.258], [9.915, 2.225, 24.094], [1.573, 2.211, 19.089], [0.437, 4.702, 16.735], [5.736, 5.883, 20.324], [1.88, 3.94, 20.924], [3.517, 3.974, 24.52], [2.075, 7.472, 22.998], [4.666, 5.722, 24.086], [9.335, 9.062, 16.929], [10.37, 0.053, 13.832], [2.911, 3.632, 17.208], [9.913, 5.724, 24.102], [5.915, 5.723, 22.501], [5.957, 0.472, 24.468], [5.842, 2.221, 20.412], [4.691, 4.11, 20.695], [8.766, 7.475, 24.529], [3.256, 0.319, 17.156], [8.769, 0.481, 24.528], [6.859, 6.43, 18.379], [8.766, 3.973, 24.524], [4.664, 9.219, 24.092], [0.663, 9.336, 20.298], [0.665, 9.217, 22.517], [1.777, 7.487, 17.088], [2.824, 9.142, 16.254], [2.25, 9.261, 19.084], [0.708, 3.976, 24.466], [9.944, 8.934, 18.819], [4.633, 0.204, 20.216], [7.206, 3.995, 20.72], [3.193, 9.221, 22.704], [8.428, 9.506, 12.767], [1.853, 0.524, 20.896], [0.526, 5.46, 20.473], [8.444, 2.225, 22.704], [0.709, 0.474, 24.467], [7.33, 7.474, 22.995], [1.891, 1.083, 11.727], [3.517, 7.472, 24.519], [9.916, 9.223, 24.104], [2.962, 7.288, 18.915], [8.444, 9.226, 22.717], [3.189, 5.722, 22.703], [6.021, 9.248, 20.428], [0.672, 2.223, 22.511], [4.348, 2.332, 19.007], [6.102, 0.976, 16.909], [0.663, 5.727, 22.515], [3.196, 2.221, 22.71], [5.958, 3.979, 24.467], [3.224, 4.006, 19.252], [3.518, 0.47, 24.523], [3.096, 0.701, 19.039], [4.253, 8.203, 17.489], [10.405, 5.442, 13.915], [9.89, 3.514, 20.266], [7.331, 0.475, 23.0], [1.492, 7.417, 20.744], [8.442, 5.725, 22.714], [5.957, 7.469, 24.463], [5.992, 7.484, 16.812], [7.328, 3.975, 22.995], [0.693, 6.528, 15.655], [4.664, 2.222, 24.099], [2.473, 0.161, 14.577], [5.918, 2.229, 22.516], [7.388, 2.154, 19.029], [0.707, 7.474, 24.476], [5.918, 9.218, 22.51], [2.079, 3.972, 22.994], [2.08, 0.471, 22.996], [4.321, 5.672, 18.741], [1.722, 3.871, 16.066], [8.544, 4.325, 18.227], [9.44, 6.777, 16.996], [8.759, 0.478, 16.988], [1.014, 0.646, 15.051], [1.786, 5.572, 18.982], [0.495, 2.111, 20.48], [8.578, 0.596, 12.206], [1.032, 2.356, 15.312], [7.024, 7.45, 20.92], [9.998, 0.82, 20.273], [10.014, 4.624, 12.557], [6.958, 9.652, 18.697], [0.732, 10.016, 16.347], [7.297, 0.709, 17.897], [8.278, 3.437, 19.625], [7.468, 8.581, 16.364], [4.545, 7.643, 20.27], [8.59, 5.96, 18.275], [9.344, 6.295, 19.753], [5.834, 6.251, 15.302], [2.215, 5.132, 15.073], [9.801, 8.204, 14.916], [7.003, 0.502, 21.008]]}, "structure_after_r2SCAN": {"cell_angstrom": [10.5, 10.5, 30.0], "elements": "Si O O O O O O Si O Si O O Si O Si Si O O O O O O O Si O Si Si Si O Si O O Si O Si O O O Si Si O O O O O O Si Si O O O O O O Si Si O O O O O Si Si O O O O Si O Si O Si Hf O O Hf O O Hf Hf Hf O O Hf O O Hf O O O O O O Hf Hf O O Hf O O O O O O O O Hf O O Hf O O Hf Hf O O Hf O O O O O O Hf O Hf O O O Hf O O O Hf Hf Hf Hf O O O O O Hf Hf O V O O O V O V Be O O O V O O V Be O O V O O O O O", "tags": "1110101010101110100110010101011000111110100101100001110011010011010000012111122211122211212122121112111211122212212212112221211112122121212122221111111111111111111111111", "positions_angstrom": [[7.06, 4.258, 12.106], [3.432, 9.987, 10.243], [4.137, 8.652, 14.986], [4.388, 4.452, 6.356], [2.831, 8.617, 12.343], [7.135, 4.186, 6.289], [0.56, 3.311, 12.178], [8.097, 5.47, 6.665], [5.877, 3.199, 12.003], [2.338, 1.19, 6.101], [6.33, 1.388, 10.078], [5.652, 2.505, 7.734], [5.654, 7.68, 9.923], [6.803, 6.571, 10.097], [9.884, 9.056, 13.454], [0.326, 8.301, 8.726], [8.315, 7.211, 11.927], [5.387, 7.601, 8.334], [7.51, 8.94, 7.268], [7.208, 1.08, 12.517], [4.067, 6.597, 13.412], [2.685, 3.723, 8.069], [7.8, 0.941, 7.858], [0.564, 1.944, 11.209], [9.202, 10.196, 5.712], [6.009, 1.622, 11.668], [0.176, 9.542, 6.044], [3.225, 7.935, 13.779], [9.549, 5.746, 5.964], [3.324, 0.892, 11.018], [10.244, 5.786, 11.136], [5.148, 8.707, 6.072], [6.307, 1.23, 8.506], [0.181, 9.492, 7.658], [2.944, 8.533, 10.722], [6.38, 5.502, 12.829], [9.602, 8.097, 9.783], [4.152, 7.464, 10.478], [7.306, 5.241, 9.362], [5.132, 10.328, 6.329], [8.465, 3.978, 12.916], [1.743, 5.409, 6.129], [5.978, 4.854, 8.57], [1.815, 7.862, 14.575], [0.517, 6.892, 7.936], [3.469, 1.998, 9.832], [5.65, 6.567, 13.775], [0.481, 6.482, 6.362], [0.49, 7.967, 5.576], [2.345, 2.781, 5.643], [3.814, 0.568, 5.783], [6.423, 8.865, 10.818], [1.619, 8.296, 9.782], [9.688, 1.18, 11.332], [2.765, 4.144, 6.498], [6.256, 7.944, 7.004], [7.714, 4.317, 10.602], [6.275, 8.024, 13.318], [8.501, 5.274, 8.24], [4.554, 1.012, 12.035], [6.557, 0.323, 5.666], [7.849, 10.387, 6.597], [7.275, 8.44, 12.155], [0.13, 8.223, 12.277], [1.267, 0.123, 5.471], [0.91, 2.462, 9.701], [5.297, 0.058, 7.954], [2.272, 2.344, 8.814], [1.971, 1.234, 7.684], [5.749, 4.013, 7.18], [7.004, 6.656, 6.385], [9.76, 7.345, 11.22], [9.478, 2.311, 24.067], [1.175, 2.274, 19.084], [0.127, 4.753, 16.575], [5.342, 5.962, 20.324], [1.435, 4.021, 20.902], [3.08, 4.06, 24.493], [1.637, 7.559, 22.972], [4.228, 5.808, 24.06], [9.175, 9.194, 16.891], [10.392, 0.079, 13.708], [2.557, 3.66, 17.247], [9.476, 5.811, 24.075], [5.478, 5.809, 22.475], [5.52, 0.558, 24.441], [5.446, 2.286, 20.388], [4.282, 4.161, 20.728], [8.328, 7.562, 24.502], [3.04, 0.35, 17.234], [8.331, 0.567, 24.502], [6.498, 6.722, 18.242], [8.329, 4.059, 24.497], [4.226, 9.306, 24.065], [0.269, 9.412, 20.301], [0.227, 9.304, 22.49], [1.389, 7.646, 17.108], [2.604, 9.196, 16.325], [1.867, 9.342, 19.103], [0.271, 4.062, 24.44], [9.572, 9.011, 18.81], [4.194, 0.329, 20.349], [6.797, 4.114, 20.66], [2.755, 9.307, 22.678], [8.442, 9.524, 12.679], [1.419, 0.605, 20.885], [0.088, 5.552, 20.429], [8.007, 2.312, 22.678], [0.271, 0.561, 24.44], [6.893, 7.561, 22.968], [1.868, 1.091, 11.712], [3.079, 7.559, 24.492], [9.478, 9.31, 24.077], [2.594, 7.357, 18.968], [8.006, 9.313, 22.691], [2.752, 5.809, 22.676], [5.604, 9.351, 20.375], [0.234, 2.31, 22.484], [3.966, 2.401, 19.009], [6.028, 1.291, 16.557], [0.226, 5.814, 22.488], [2.758, 2.308, 22.683], [5.52, 4.066, 24.44], [2.83, 4.077, 19.298], [3.08, 0.557, 24.496], [2.711, 0.779, 19.096], [3.906, 8.21, 17.565], [10.429, 5.526, 13.797], [9.466, 3.618, 20.18], [6.894, 0.562, 22.974], [1.08, 7.492, 20.732], [8.005, 5.812, 22.687], [5.519, 7.555, 24.436], [5.709, 7.867, 16.651], [6.891, 4.062, 22.968], [0.487, 6.614, 15.66], [4.226, 2.309, 24.072], [2.447, 0.184, 14.618], [5.48, 2.315, 22.49], [6.975, 2.256, 18.972], [0.27, 7.561, 24.45], [5.48, 9.305, 22.483], [1.642, 4.059, 22.967], [1.643, 0.558, 22.969], [3.927, 5.726, 18.806], [1.502, 3.962, 16.012], [8.073, 4.486, 18.14], [9.171, 6.887, 16.939], [8.54, 0.571, 17.156], [0.968, 0.737, 14.958], [1.382, 5.649, 18.962], [0.057, 2.208, 20.453], [8.572, 0.626, 12.179], [0.957, 2.457, 15.113], [6.615, 7.556, 20.871], [9.58, 0.91, 20.26], [10.022, 4.65, 12.488], [6.218, 9.879, 18.494], [0.542, 10.206, 16.283], [6.939, 0.864, 17.771], [7.846, 3.573, 19.532], [7.318, 8.837, 16.302], [4.129, 7.726, 20.314], [8.182, 6.129, 18.167], [8.93, 6.403, 19.67], [5.884, 6.396, 15.349], [2.108, 5.29, 15.184], [9.722, 8.266, 14.847], [6.633, 0.554, 20.946]]}, "run_times": ["melt and quench of 2 cells with the learned potential PET-MAD, 64 runs (169 atoms): 3,076 to 5,686 s each on 4 vCPUs (AMD EPYC, Intel Xeon).", "r²SCAN relaxation, 127 runs (169 atoms): 107 to 1,197 s each on 16 vCPUs (AMD EPYC, Intel Xeon).", "HSE06 single point, 4 runs (169 atoms): 589 to 665 s each on 16 vCPUs (AMD EPYC)."]}